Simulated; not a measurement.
{"molecule": "ZnHMe", "what": "The cross section and rate for the ionisation of hydrido(methyl)zinc by electrons, with its polarisability, in the gas", "formula": "CH4Zn", "ligands": {"Me": "methyl"}, "about": "Each species is calculated as one molecule in vacuum, in its lowest form found. Molecules are chosen to fill series, and some have never been made.", "series": ["The ions of MHMe, in the gas", "The ions of ZnMeX, in the gas", "The ions of ZnHX, in the gas", "The ions of ZnH₂₋ₙMeₙ, in the gas"], "method": {"structure": "The lowest form found of the neutral, a singlet, from starts that the learned potential OrbMol-v2 proposed. It was relaxed in ωB97X-D3(BJ), in PySCF.", "cross_section": "The binary-encounter-Bethe (BEB) model of Kim and Rudd (Phys. Rev. A 50, 3954), a formula with no fitted constant, on the binding and kinetic energies of Hartree–Fock orbitals from PySCF 2.15.1. Those are in def2-TZVP. The level with the largest share (100%) of the orbital that ωB97X-D3(BJ)'s ion lacks is moved to ωB97M-V's vertical ionisation energy, as is any that lies above that, and the others keep Hartree–Fock's energies, which are often too deep. The rates depend strongly on those levels, so they're rougher than the peak. It's the total over all the ions that a collision gives, but leaves out excitation followed by autoionisation. Orbitals of like energies are listed together. Atoms beyond Ne have that basis uncontracted, and SBKJC core potentials, after Huo and Kim (Chem. Phys. Lett. 319, 576). Ionisation from those cores is left out.", "on_G₀W₀'s_levels": "The same sum, on ωB97X-D3(BJ)'s orbitals in that basis, with their binding energies from PySCF's G₀W₀ (density-fitted, by analytic continuation), and with no level moved. Each estimates a band of the photoelectron spectrum, without spin–orbit coupling, though beyond about 20 eV a real band often breaks up into satellites. Levels that DFT puts deeper than 40 eV only keep DFT's energies, and are marked so. A level's make-up is Löwdin's, in the free atoms' orbitals.", "dipole_and_polarisability": "ωB97M-V without its VV10 term, in PySCF, with all electrons in x2c-TZVPPall and diffuse functions. The polarisability is the electronic part alone, from the dipole in small static fields."}, "checks_against_measurements": ["On 13 measured peak cross sections of main-group molecules (etchants, CO2 and halides of Si, Ga, Ge and Sn), BEB on Hartree–Fock's levels is off by a mean of 1.54 Å² (20.6%), and it misses the limits that were set beforehand (20% in values, 50% in their differences, and 85% of those with the right sign). Its mean signed error is -9.8%, and its largest is 3.71 Å². Its differences between related molecules are 38% off, and 10 of the 11 that are clearly not zero have the right sign. On those 13, BEB on G₀W₀'s levels is off by 22.7%, and misses the limits too. On 7 more (alcohols, oxides of nitrogen and C2H2), which are too few to judge, the two are off by 12.5% and 20.6%, or 16.1% and 19.5% with a rough value for SiMe4.", "The rates, and the cross sections away from the peak, aren't checked.", "On 240 measured photoelectron bands up to 20 eV, of 50 small closed-shell molecules with no metal (matched in order), G₀W₀ is off by a mean of 0.24 eV (1.6%) and at most 1.0 eV, which passes the limit of 3% that was set beforehand. On 58 measured first bands of closed shells, many with heavy atoms, G₀W₀ is off by a mean of 0.15 eV (1.3%) and at most 0.5 eV, which passes the limit of 3% that was set beforehand. Radicals' aren't checked.", "On 16 measured polarisabilities (of hydrides, halides, three metallocenes and OsO4), ωB97M-V is off by a mean of 0.31 Å³ (3.6%), which passes the limit of 6% that was set beforehand, as do its trends. It had no case like this one, so this counts as unchecked."], "vertical_ionisation_energy_eV": {"ωB97M-V": 10.06, "PBE0-D3(BJ)": 9.86, "r²SCAN-D4": 9.81, "B2GP-PLYP-D3(BJ)": 9.97, "CCSD(T)": 10.04}, "Hartree–Fock_orbitals_[binding_eV,kinetic_eV,electrons]": [[10.3, 25.3, 2, "moved to the ionisation energy"], [12.3, 28.3, 2], [14.3, 28.6, 4], [21.1, 269.7, 2], [21.4, 301.0, 8], [24.8, 44.6, 2], [106.0, 151.2, 6], [158.3, 79.2, 2], [304.5, 435.9, 2]], "BEB_cross_section_Å²": {"12 eV": 0.294, "15 eV": 1.03, "20 eV": 2.49, "30 eV": 4.48, "50 eV": 6.07, "70 eV": 6.41, "100 eV": 6.28, "200 eV": 5.19, "500 eV": 3.3, "1000 eV": 2.11}, "its_peak": {"eV": 75, "Å²": 6.42}, "BEB_rate_coefficient_for_Maxwellian_electrons_m³_per_s": {"kT = 2 eV": {"value": 1.7e-16, "with_the_methods'_highest_and_lowest_ionisation_energies": [1.7e-16, 1.9e-16]}, "kT = 3 eV": {"value": 1.4e-15, "with_the_methods'_highest_and_lowest_ionisation_energies": [1.4e-15, 1.5e-15]}, "kT = 5 eV": {"value": 8.9e-15, "with_the_methods'_highest_and_lowest_ionisation_energies": [8.9e-15, 9.4e-15]}, "kT = 10 eV": {"value": 4.6e-14, "with_the_methods'_highest_and_lowest_ionisation_energies": [4.6e-14, 4.7e-14]}}, "on_G₀W₀'s_levels": {"G₀W₀_levels_[binding_eV,kinetic_eV,electrons,make-up]": [[10.1, 26.0, 2, "56% C 2p, 37% H 1s"], [12.1, 43.1, 2, "42% Zn 4s, 33% H 1s"], [13.7, 37.7, 4, "56% C 2p, 38% H 1s"], [17.0, 262.4, 2, "88% Zn 3d"], [17.1, 298.9, 8, "98% Zn 3d"], [21.9, 37.8, 2, "53% C 2s, 40% H 1s"], [90.4, 150.6, 6, "100% Zn 3p", "DFT's"], [137.6, 78.8, 2, "99% Zn 3s", "DFT's"], [278.7, 435.5, 2, "99% C 1s", "DFT's"]], "BEB_cross_section_Å²": {"12 eV": 0.287, "15 eV": 1.06, "20 eV": 2.55, "30 eV": 4.66, "50 eV": 6.37, "70 eV": 6.79, "100 eV": 6.73, "200 eV": 5.7, "500 eV": 3.7, "1000 eV": 2.38}, "its_peak": {"eV": 79, "Å²": 6.82}, "BEB_rate_coefficient_for_Maxwellian_electrons_m³_per_s": {"kT = 2 eV": 1.7e-16, "kT = 3 eV": 1.4e-15, "kT = 5 eV": 9.2e-15, "kT = 10 eV": 4.7e-14}, "agreement": "Its first level, at 10.07 eV, is within 1% of ωB97M-V's vertical ionisation energy. Its peak is 6% above that on Hartree–Fock's levels, and its rate at kT = 3 eV is 1% above theirs."}, "in_ωB97M-V": {"dipole_moment_D": 0.46, "mean_polarisability_Å³": 6.07}, "atoms_in_ωB97X-D3(BJ)_Å": "Zn 0.000 0.000 0.000; H -0.494 -0.575 1.342; C 0.623 0.726 -1.690; H -0.081 0.508 -2.499; H 1.592 0.301 -1.971; H 0.740 1.812 -1.636", "run_times": ["ωB97X-D3(BJ) relaxations of a neutral species, with its vibrations, and its single points in four functionals and with spin–orbit coupling, and its ions at that structure, its Hartree–Fock orbitals and its dipole in small fields, in PySCF (6 atoms): 113 s on 4 vCPUs (AMD EPYC).", "ωB97X-D3(BJ) single points of a neutral and its cation, with the neutral's Hartree–Fock orbitals and G0W0 levels, in PySCF (6 atoms): 19 s on 4 vCPUs (AMD EPYC)."]}